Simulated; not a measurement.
{"formula": "C34H38N4O2", "space_group": "P-1", "property": "relaxed structure and formation energy", "method": {"name": "r²SCAN+rVV10", "program": "dft", "known_error": "On molecular and organic crystals with hydrogen in our tests, none with a Hubbard U, it put 14 formation energies 0.1 eV per atom below their measured enthalpies, and made volumes 5% too small, on average. Its competing phases and elements may have used any of our builds. Put on one zero, their energies agreed within 0.13 meV per atom in nine of ten, but about one magnetic run in fifty ended in another state."}, "notes": ["The hull is built from a list of measured and predicted phases of these elements, in the same method. Most of those were relaxed by a learned potential and then loosely by DFT, which in a few left the potential's cell as it was.", "The formation energy leaves out zero-point energy, which matters with so much hydrogen.", "The cohesive energy is relative to free atoms, and not to free molecules.", "An organic compound can lie far above the hull and still keep, since its bonds change only over high barriers.", "The groups are judged by their atoms' distances, and leave out bonds to metals.", "A label such as C1 counts that element's sites, in the structure's order.", "The formation energy is relative to graphite, H₂ molecules, O₂ molecules and N₂ molecules.", "Our list of phases has no other structure of this formula, so none was compared."], "caution": "Some of these results are doubtful; see the notes after them.", "structure": {"cell": {"a": 4.76, "b": 9.306, "c": 15.449, "alpha": 98.88, "beta": 92.38, "gamma": 98.53}, "sites": [["C", "2i", 0.0195, 0.3508, 0.4927], ["C", "2i", 0.0408, 0.5238, 0.2018], ["C", "2i", -0.0074, 0.8159, 0.2536], ["C", "2i", 0.1757, 0.263, 0.8211], ["C", "2i", 0.1401, 0.4112, 0.8464], ["C", "2i", 0.179, 0.6019, 0.5596], ["C", "2i", 0.1477, 0.8957, 0.5742], ["C", "2i", 0.2232, 0.9317, 0.871], ["C", "2i", 0.2066, 0.4527, 0.5549], ["C", "2i", 0.205, 0.6012, 0.2767], ["C", "2i", 0.1748, 0.7497, 0.3005], ["C", "2i", 0.4189, 0.051, 0.8359], ["C", "2i", 0.3165, 0.2776, 1.0254], ["C", "2i", 0.3684, 0.3737, 0.2987], ["C", "2i", 0.4073, 0.3989, 0.6085], ["C", "2i", 0.3978, 0.5288, 0.3255], ["C", "2i", 0.5082, 0.2764, 0.9488], ["H", "2i", -0.001, 0.0694, 0.1497], ["H", "2i", 0.0565, 0.4088, 0.1804], ["H", "2i", -0.0137, 0.9318, 0.2737], ["H", "2i", 0.1212, 0.871, 0.6406], ["H", "2i", 0.0946, 0.0043, 0.5701], ["H", "2i", 0.1393, 0.3369, 1.0154], ["H", "2i", 0.2783, 0.824, 0.8455], ["H", "2i", 0.2287, 0.1657, 0.0331], ["H", "2i", 0.407, 1.03, 0.7643], ["H", "2i", 0.2569, 0.4766, 0.9042], ["H", "2i", 0.2453, 0.9478, 0.9427], ["H", "2i", 0.3189, 0.6822, 0.6056], ["H", "2i", 0.2954, 0.8164, 0.3576], ["H", "2i", 0.3121, 0.7794, 0.0384], ["H", "2i", 0.3985, 0.2807, 0.5948], ["H", "2i", 0.369, 0.892, 0.5581], ["H", "2i", 0.3993, 0.6114, 0.0586], ["H", "2i", 0.4344, 0.3303, 0.0871], ["H", "2i", 0.3599, 0.9523, 0.144], ["O", "2i", 0.0441, 0.2058, 0.4875], ["N", "2i", 0.3658, 0.2, 0.8658], ["N", "2i", 0.3361, 0.2474, 0.2748]], "relaxed_in": "r²SCAN+rVV10", "before_relaxation": {"source": "a measured one from the Crystallography Open Database", "space_group": "P-1", "cell": {"a": 4.704, "b": 9.303, "c": 16.849, "alpha": 100.07, "beta": 92.59, "gamma": 99.4}, "sites": [["C", "2i", 0.0039, 0.3495, 0.4934], ["C", "2i", 0.04, 0.5343, 0.2231], ["C", "2i", 0.0668, 0.8366, 0.2611], ["C", "2i", 0.122, 0.2428, 0.805], ["C", "2i", 0.1309, 0.3968, 0.822], ["C", "2i", 0.1855, 0.6015, 0.5564], ["C", "2i", 0.185, 0.9014, 0.5673], ["C", "2i", 0.1864, 0.9212, 0.8814], ["C", "2i", 0.197, 0.4505, 0.5521], ["C", "2i", 0.2289, 0.613, 0.2882], ["C", "2i", 0.2344, 0.7663, 0.3059], ["C", "2i", 0.3164, 0.0186, 0.8274], ["C", "2i", 0.3211, 0.3, 0.9946], ["C", "2i", 0.3698, 0.3788, 0.308], ["C", "2i", 0.3919, 0.3935, 0.6033], ["C", "2i", 0.4123, 0.5371, 0.3346], ["C", "2i", 0.4758, 0.2589, 0.9195], ["H", "2i", 0.0214, 0.0773, 0.1184], ["H", "2i", 0.0283, 0.43, 0.2092], ["H", "2i", 0.0792, 0.941, 0.2752], ["H", "2i", 0.1544, 0.8818, 0.6219], ["H", "2i", 0.1556, 0.0025, 0.5648], ["H", "2i", 0.1769, 0.3602, 0.9831], ["H", "2i", 0.2172, 0.8197, 0.8621], ["H", "2i", 0.2247, 0.2096, 0.0112], ["H", "2i", 0.2251, 0.981, 0.772], ["H", "2i", 0.2572, 0.4552, 0.8656], ["H", "2i", 0.2772, 0.9565, 0.9364], ["H", "2i", 0.3127, 0.6725, 0.5949], ["H", "2i", 0.3578, 0.8239, 0.3503], ["H", "2i", 0.375, 0.7991, 0.0678], ["H", "2i", 0.3802, 0.2889, 0.5911], ["H", "2i", 0.3826, 0.891, 0.5545], ["H", "2i", 0.4242, 0.6491, 0.096], ["H", "2i", 0.4613, 0.3569, 0.0382], ["H", "2i", 0.4755, 0.9871, 0.174], ["O", "2i", 0.0155, 0.2019, 0.4897], ["N", "2i", 0.2869, 0.1733, 0.851], ["N", "2i", 0.3275, 0.2532, 0.2845]]}}, "values": {"formation_energy_eV_per_atom": -0.063, "energy_above_hull_meV_per_atom": 186, "cohesive_energy_eV_per_atom": 4.88, "band_gap_eV": 1.26, "gap_is_direct": false, "least_direct_gap_eV": 1.29, "density_g_per_cm3": 1.33, "volume_Å3_per_atom": 8.55, "magnetic_order": "none", "covalent_groups_of_non_metals_per_formula_unit": {"C34H38N4O2": 1}, "dimensions_of_bonding": 0, "is_polar": false, "nearest_neighbours_Å": {"C–H": 1.08, "C–N": 1.16, "C–O": 1.36, "C–C": 1.37}, "neighbours": {"C1": "1 O at 1.36 Å and 2 C at 1.38 and 1.42 Å", "C2, C3, C5, C6, C11 and C15": "1 H at 1.08 Å and 2 C at 1.37 to 1.43 Å (C–C–C 121 to 131°)", "C4": "1 N at 1.37 Å and 2 C at 1.41 Å", "C7": "3 H (2 at 1.09 and 1 at 1.10 Å) and 1 O at 1.42 Å", "C8 and C13": "3 H at 1.09 Å and 1 C at 1.52 Å", "C9, C10 and C16": "3 C at 1.37 to 1.47 Å", "C12 and C17": "2 H at 1.09 to 1.10 Å (105 to 106° apart), 1 N at 1.45 Å and 1 C at 1.52 Å (N–C–C 114°)", "C14": "1 N at 1.16 Å and 1 C at 1.42 Å (N–C–C 177°)", "H1, H2, H3, H4, H5, H6, H7, H8, H9, H10, H11, H12, H13, H14, H15, H16, H17, H18 and H19": "1 C at 1.08 to 1.10 Å", "O": "2 C at 1.36 and 1.42 Å (117° apart)", "N1": "3 C (1 at 1.37 and 2 at 1.45 Å)", "N2": "1 C at 1.16 Å"}, "lowest_mixture_of_other_formulas": [{"formula": "C", "share_of_atoms": 0.365}, {"formula": "CH4", "space_group": "I-43m", "share_of_atoms": 0.353, "formation_energy_eV_per_atom": -0.258, "structure_is_from": "the Materials Project"}, {"formula": "NH3·H2O", "space_group": "Pbca", "share_of_atoms": 0.179, "formation_energy_eV_per_atom": -0.675}, {"formula": "NH3", "space_group": "P2_13", "share_of_atoms": 0.103, "formation_energy_eV_per_atom": -0.365, "structure_is_from": "the Materials Project"}], "energy_above_that_mixture_meV_per_atom": 186}, "measured": ["The calculation began from the structure of COD 7233960 (Journal of Materials Chemistry C, 2015, doi:10.1039/C4TC01763C)."], "notes_on_the_results": {"notes": ["DFT reaches this structure both by itself and after a learned potential has taken the relaxation's first steps. No distortion of lower symmetry was looked for, except any that an order of spins or orbitals brings, so the crystal may be unstable against one.", "The crystal's relaxation moved far from the starting structure.", "Its volume ends 7% smaller and its cell's c ends 8% shorter than in the measured structure from which it began. The calculation leaves out thermal and zero-point expansion.", "The strongest bonds, judged by their lengths, form separate C₃₄H₃₈O₂N₄ groups, and the shortest contact between those is H–H at 2.13 Å. Between atoms other than H it is C–C at 3.32 Å.", "No moments survive from a start with parallel spins.", "The band gap is indirect, from a point near k = (0.21, −0.03, 0.17) to the zone-boundary point k = (0.5, −0.5, 0.5). The least direct gap lies at the zone-boundary point k = (0, 0, 0.5). Here k is in the reciprocal axes of the conventional cell.", "In our tests on crystals of molecules, so narrow a gap in r²SCAN+rVV10 was typically 25 to 40% narrower than HSE06's, which may itself be too narrow."]}, "run_times": {"relaxation_and_ground_state": ["The learned potential PET-MAD, first guess at the structure, which DFT may not use (78 atoms): 60 s on 4 vCPUs (AMD EPYC).", "r²SCAN+rVV10 single point, 2 runs (78 atoms, 16 k-points, spin-polarised): 19 to 41 s each on 16 vCPUs (Intel Xeon).", "r²SCAN+rVV10 relaxation, 5 runs (78 atoms): from 12 s (12 k-points, 2 steps) to 1.9 min (30 k-points, 19 steps) on 16 vCPUs (Intel Xeon), summing to 4.1 min.", "r²SCAN+rVV10 single point with band energies, 3 runs (78 atoms, 16 k-points): from 18 s (bands at 15 k-points) to 41 s (bands at 74 k-points) on 16 vCPUs (Intel Xeon), summing to 86 s.", "Together these used 1.8 vCPU-hours."]}}